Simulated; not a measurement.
{"material": "amorphous Ta₇₃La₂₇ oxide", "nominal_atomic_percent": {"La": 8.36, "O": 69.04, "Ta": 22.6}, "how_its_cells_were_made": "The learned potential PET-MAD-S 1.6 cooled 6 melts of about 98 atoms (starting temperature 4300 to 4500 K) at 94 to 99 K/ps, with its pressure corrected to DFT's, to 45% of their starting temperature, and then to 300 K in a few ps. VASP, in r²SCAN+rVV10 without spin, then relaxed each glass's atoms and volume at 0 K. Springs kept the hot anions from pairing. So fast a quench leaves more disorder than a real glass has, and the composition may really crystallise or unmix.", "cell": "Number 2 of 6. One cell's values scatter about the glass's.", "atoms_in_the_cell": {"La": 8, "O": 67, "Ta": 22}, "structure": {"method": "A learned potential's quench, last relaxed in r²SCAN+rVV10 by our DFT code.", "cubic_cell_side_angstrom": 11.24, "positions_angstrom": {"La": [[9.2, 1.89, 9.64], [7.14, 9.62, 7.62], [8.31, 5.89, 2.74], [6.21, 5.67, 10.22], [2.46, 5.75, 9.48], [0.91, 10.05, 10.62], [6.21, 9.28, 3.37], [3.21, 0.66, 2.59]], "O": [[5.82, 7.46, 6.48], [4.38, 1.07, 0.51], [2.4, 7.34, 5.56], [5.65, 0.14, 2.49], [4.37, 5.47, 3.46], [5.32, 2.73, 6.39], [9.36, 1.39, 2.69], [2.02, 5.19, 4.5], [10.45, 4.38, 9.31], [0.05, 3.61, 2.82], [4.13, 0.57, 4.75], [11.22, 8.18, 5.77], [7.82, 7.88, 4.06], [5.87, 10.8, 9.93], [4.31, 6.82, 10.71], [10.6, 6.86, 10.29], [5.76, 0.5, 7.55], [10.0, 6.54, 4.47], [6.45, 10.36, 5.46], [1.12, 7.08, 3.32], [5.55, 2.71, 2.55], [2.72, 9.89, 1.21], [7.07, 5.3, 4.79], [8.05, 3.63, 2.52], [2.66, 0.36, 10.0], [1.89, 2.83, 9.14], [4.47, 1.84, 9.29], [5.41, 9.24, 0.9], [10.64, 2.56, 7.45], [11.21, 8.66, 1.34], [1.57, 1.79, 0.75], [0.48, 0.19, 6.47], [2.94, 3.19, 3.13], [4.29, 8.18, 4.32], [9.73, 9.55, 3.48], [7.08, 1.58, 4.46], [10.71, 0.06, 1.04], [0.61, 5.86, 7.25], [4.41, 4.36, 9.14], [3.65, 9.41, 9.82], [9.54, 9.5, 10.77], [6.3, 5.02, 7.71], [4.31, 9.65, 7.37], [7.77, 10.47, 1.52], [8.56, 5.61, 11.21], [7.25, 1.52, 0.64], [3.62, 3.72, 0.43], [0.09, 0.64, 8.96], [0.98, 1.41, 3.42], [11.23, 9.2, 8.52], [7.54, 7.66, 9.5], [11.1, 4.41, 5.38], [10.27, 3.05, 0.42], [9.23, 9.94, 6.25], [8.4, 7.59, 6.61], [5.95, 5.18, 1.3], [8.82, 11.17, 8.48], [8.83, 4.96, 7.01], [2.93, 0.65, 7.52], [10.52, 6.01, 1.64], [7.17, 2.94, 9.1], [3.54, 7.0, 7.9], [3.0, 7.2, 1.82], [8.55, 7.98, 1.32], [1.83, 7.77, 10.94], [1.09, 5.29, 0.21], [1.71, 2.62, 5.96]], "Ta": [[3.75, 8.53, 0.25], [11.05, 1.87, 1.94], [1.31, 1.56, 7.5], [5.68, 0.91, 5.61], [10.53, 4.42, 7.29], [9.51, 9.83, 1.62], [7.48, 1.96, 2.62], [10.48, 10.56, 7.63], [7.24, 6.01, 6.41], [3.1, 6.8, 3.71], [4.19, 11.08, 8.82], [6.0, 0.05, 0.57], [2.91, 2.18, 10.63], [5.54, 3.13, 8.21], [4.59, 4.15, 2.05], [9.42, 8.39, 5.07], [10.42, 4.94, 11.15], [4.03, 8.02, 6.52], [0.53, 6.39, 5.3], [0.91, 7.05, 1.34], [1.38, 3.34, 4.18], [8.98, 7.7, 10.7]]}}, "density": {"method": "The volume that VASP's r²SCAN+rVV10 gave after the learned potential's quench.", "known_error": "It was 4% from the measured density (root mean square) in 45 oxide glasses and dense films.", "g_per_cm3": 7.21}, "thermal_conductivity": {"method": "Calculated by the harmonic theory of Allen and Feldman, in r²SCAN+rVV10 without spin, by our plane-wave PAW DFT code. That relaxed the cell's atoms again at its volume, to 0.003 eV/Å, and found its force constants by perturbation theory, at 500 eV and Γ. They were interpolated to 4×4×4 wavevectors, with the long-ranged forces of the Born charges. A mode's diffusivity sums its couplings to the others by the heat flux, and we gave that sum's delta function a Gaussian's standard deviation of 1.1 meV, which is four spacings of the lower half of the modes. The modes have Bose–Einstein statistics, and the structure is frozen at every temperature. Anharmonicity, the long free paths of sound waves, any electrons' heat and a film's interfaces are left out.", "known_error": "It usually reads low, and it failed its check on films. For about 55 bulk oxide glasses at room temperature, it gave a median 0.8 of the measured value, and 0.65 to 1.1 for eight in ten. About a quarter of those were measured as diffusivities, which we multiplied by our own heat capacities. For 19 oxide and nitride films the median was 0.8 too, but that range was 0.5 to 1.6, and it predicted the changes between one laboratory's films no better than assuming none. In–Zn and In–Ga–Zn oxides read 0.45 to 0.75, and no oxide of Hf or Zr could be checked. Other temperatures are nearly unchecked, and the cold values can be much lower still, as Si₃N₄'s was at 100 K.", "cautions": ["Some of these results are doubtful; see the notes after them."], "at_300_k_w_per_m_k": 0.652, "along_x_y_and_z_at_300_k_w_per_m_k": [0.682, 0.623, 0.652], "by_temperature_w_per_m_k": {"100 K": 0.346, "150 K": 0.462, "200 K": 0.546, "250 K": 0.608, "300 K": 0.652, "400 K": 0.709, "500 K": 0.741, "600 K": 0.761}, "notes_on_the_results": {"cautions": ["In this cell, some interpolated modes away from Γ are imaginary, and are left out."]}}, "dielectric_response": {"method": "Perturbation theory in r²SCAN+rVV10 by our DFT code, on a shifted 2×2×2 mesh, with the ions' part from the harmonic modes at Γ. One soft mode can dominate that part in a cell.", "known_error": "These weren't themselves checked against measurements. In 356 oxide cells both constants were a median 2% above those of a method in VASP, whose static constant erred by about 25% against measured oxides. That one was 1.6 to 1.8 times too high for five of nine films with much La or Zr, and only 0.4 to 0.6 of the four highest measured constants, those of Nb₂O₅, SrTa₂O₆, LaLuO₃ and a bismuth borate.", "electronic_dielectric_constant": 4.16, "static_dielectric_constant": 21.1, "mean_born_charges_e": {"La": 4.4, "O": -2.44, "Ta": 5.84}}, "run_times": ["r²SCAN+rVV10 relaxation, perturbation theory with a field and Allen–Feldman sums in our DFT code (97 atoms): 577 s on 16 vCPUs (AMD EPYC)."]}